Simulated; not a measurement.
{"formula": "AuF", "space_group": "P2_1/m", "property": "lattice thermal conductivity", "of": {"temperature_K": 600}, "method": {"name": "the phonons' Boltzmann equation with three-phonon, four-phonon and isotope scattering but none by electrons, and wave-like tunnelling between branches, on forces from r²SCAN+rVV10", "program": "The DFT code, phono3py 4.13 and FourPhonon 1.3, with our own scripts for the force constants", "known_error": "In our test of r²SCAN+rVV10 near 300 K on 14 crystals of layers or chains, and none of molecules, it was typically a factor of 1.4 from the measured value, and mostly too high. None of those was a metal or a magnet, or held hydrogen."}, "notes": ["The conductivity is a mean over directions, for the perfect lattice as it is at 0 K, whether or not that survives to this temperature.", "The force constants were fitted to the forces in 192 randomly displaced supercells, without the long-range forces of Born charges, which need a gap.", "Across weak bonds the value is the least sure: in three layered crystals, other random supercells moved it by 11 to 24%, and the ratio of the best direction to the worst by up to 37%.", "The strongest bonds set the cubic forces' share, which says little of a loosely held atom.", "The carriers' medians are weighted by the heat that each mode carries, and that of the free path needn't be the product of the other two. These medians follow whichever modes still carry the heat, so more scattering can raise them.", "The carriers' speed along a direction is only its part that way, and the figures that name no direction are of the mean.", "Branches are counted from the lowest at each wavevector.", "The phonons' mesh has 3,553 wavevectors, and a listed mode's share of the heat is that of all its equivalent wavevectors together. The modes nearest Γ also stand for the longer waves that the mesh misses, so their shares, and those of the lowest frequencies, depend on the mesh. The four-phonon rates are sampled at random, so the lifetime and share of a mode that is scattered mostly that way can be far off.", "Tunnelling between branches is in the conductivity, and is left out of the shares of the heat and of the medians.", "The heat capacity and the diffusivity too are the vibrations' alone.", "The supercells' electrons are smeared by 0.2 eV, which weakens any anomaly that comes from the Fermi surface.", "Wavevectors q are in the reciprocal axes of the conventional cell.", "The values leave out spin–orbit coupling."], "caution": "Some of these results are doubtful; see the notes after them.", "values": {"conductivity_W_per_m_K": 4.3, "conductivity_by_axis_W_per_m_K": {"a": 0.98, "b": 10, "c": 1.7}, "principal_conductivities_W_per_m_K": [0.79, 1.8, 10], "isotopically_pure_conductivity_W_per_m_K": 4.3, "conductivity_in_100_nm_grains_W_per_m_K": 3.7, "conductivity_by_axis_within_one_100_nm_grain_W_per_m_K": {"a": 0.86, "b": 8.9, "c": 1.4}, "frequency_below_which_heat_is_carried_in_100_nm_grains_cm-1": {"50%": 66, "90%": 179}, "percent_of_heat_by_the_lowest_three_branches_in_100_nm_grains": 76, "lattice_thermal_diffusivity_mm2_per_s": 1.6, "isochoric_heat_capacity_MJ_per_m3_K": 2.76, "heat_carriers": {"median_free_path_nm": 11, "median_speed_km_per_s": 2.0, "median_lifetime_ps": 4.8, "percent_of_heat_capacity_that_carries_half_the_heat": 5.4}, "heat_carriers_along_the_best_direction": {"median_speed_km_per_s": 2.0, "median_lifetime_ps": 4.8, "percent_of_heat_capacity_that_carries_half_the_heat": 4.4}, "heat_carriers_along_the_worst_direction": {"median_speed_km_per_s": 0.75, "median_lifetime_ps": 4.3, "percent_of_heat_capacity_that_carries_half_the_heat": 2.0}, "frequency_below_which_heat_is_carried_cm-1": {"50%": 62, "90%": 158}, "percent_of_heat_by_frequency_cm-1": {"0 to 50": 35, "50 to 100": 48, "100 to 150": 6, "150 to 200": 4, "200 to 250": 0, "250 to 300": 1, "300 to 350": 4, "over 350": 2}, "percent_of_heat_by_branch": {"1": 16, "2": 34, "3": 28, "4": 11, "5": 2, "6": 1, "7 to 12": 8}, "modes_that_carry_the_most_heat": [{"branch": 3, "at": "q = (0, 1/17, 0)", "equivalent_wavevectors": 2, "frequency_cm-1": 24, "speed_km_per_s": 4.0, "lifetime_ps": 43, "percent_of_heat": 1.5}, {"branch": 2, "at": "q = (1/19, 0, 0)", "equivalent_wavevectors": 2, "frequency_cm-1": 7, "speed_km_per_s": 2.0, "lifetime_ps": 130, "percent_of_heat": 1.0}, {"branch": 3, "at": "q = (1/19, 1/17, 0)", "equivalent_wavevectors": 4, "frequency_cm-1": 27, "speed_km_per_s": 3.8, "lifetime_ps": 19, "percent_of_heat": 1.0}, {"branch": 2, "at": "q = (0, 1/17, 1/11)", "equivalent_wavevectors": 4, "frequency_cm-1": 13, "speed_km_per_s": 2.2, "lifetime_ps": 44, "percent_of_heat": 0.8}, {"branch": 2, "at": "q = (1/19, 1/17, 0)", "equivalent_wavevectors": 4, "frequency_cm-1": 15, "speed_km_per_s": 2.6, "lifetime_ps": 27, "percent_of_heat": 0.7}, {"branch": 3, "at": "q = (1/19, 1/17, 1/11)", "equivalent_wavevectors": 4, "frequency_cm-1": 28, "speed_km_per_s": 3.6, "lifetime_ps": 14, "percent_of_heat": 0.6}, {"branch": 3, "at": "q = (0, 1/17, 1/11)", "equivalent_wavevectors": 4, "frequency_cm-1": 31, "speed_km_per_s": 3.7, "lifetime_ps": 9.9, "percent_of_heat": 0.5}, {"branch": 3, "at": "q = (0, 0, 1/11)", "equivalent_wavevectors": 2, "frequency_cm-1": 14, "speed_km_per_s": 2.6, "lifetime_ps": 36, "percent_of_heat": 0.5}], "heat_capacity_weighted_anharmonic_linewidth_percent_of_frequency": 4.8, "cubic_forces_at_classical_thermal_displacements_percent_of_harmonic": 26, "four_phonon_percent_of_heat_carrying_phonons_scattering": 27, "tunnelling_percent_of_conductivity": 4}, "structure": {"cell": {"a": 3.151, "b": 3.327, "c": 5.586, "beta": 93.24}, "sites": [["Au", "2e", 0.1073, 0.25, 0.3462], ["F", "2e", 0.7275, 0.25, 0.8706]], "relaxed_in": "r²SCAN+rVV10", "starting_structure": "a calculated one from the Open Quantum Materials Database"}, "ground_state": {"method": "r²SCAN+rVV10", "program": "dft", "energy_above_hull_meV_per_atom": 36, "magnetic_order": "none"}, "notes_on_the_results": {"notes": ["The direction of the lowest principal value lies 22° from the normal to b and c.", "In r²SCAN+rVV10 the crystal has no gap, or one of under 0.1 eV. Heat that electrons carry, which is most of a good metal's, is left out, and so is their scattering of phonons. In our test, InAs, InSb and black phosphorus, whose calculated gaps are under 0.1 eV, came within 13% of their measured conductivities. Cu, TiC and θ-TaN came within 15% of the lattice's part in published calculations that have that scattering, but W was 4 times as high. Al was about 2 to 3.5 times as high as published even without it. TiN, HfN, TaC and NbC, which were checked for their high values, were 4 to 9 times as high as published lattice parts.", "The conductivity would be 67% higher without four-phonon scattering, and 16% lower in the relaxation-time approximation. The rise without four-phonon scattering is more than those collisions' share suggests, partly since it rests on modes with little other scattering, which are sampled coarsely.", "Our own correction for the longest sound waves, which phono3py's mesh samples poorly, gives 4% of the conductivity.", "The grains' walls are taken to scatter every phonon. The conductivity in grains includes 0.18 W/(m K) of tunnelling, which was calculated again with the walls' scattering added to the modes' widths. The values by axis within one grain include tunnelling.", "Tunnelling isn't calculated again for the mean values without four-phonon scattering and with one isotope of each element, but is held at 0.18 W/(m K).", "By the fitted force constants, the lowest optical mode at Γ is 74 cm⁻¹, moving the atoms mostly along a, with 92% of its kinetic energy on Au; and the lowest mode of the waves that double the cell, at q = (0, 0, 1/2), is 29 cm⁻¹, moving the atoms mostly along a, with 98% of its kinetic energy on Au. Under 40 cm⁻¹ the fit can be off by tens of cm⁻¹, and can hide a weak instability. A mode can be low because its atoms are heavy, so these shares needn't show which atom is held most loosely.", "At 600 K its phonons are strongly damped. Heat then also shifts their frequencies, which is left out, and can change the value by a third or more.", "A separate calculation of its harmonic spectrum, by frozen waves, found no imaginary mode at its own wavevectors.", "The remaining notes are on the crystal's structure and ground state.", "The ground state's bands, in r²SCAN+rVV10, touch or overlap only slightly, and that functional can close a real gap."]}, "run_times": {"this_property": ["Drawing of randomly displaced supercells: 2 s on 4 vCPUs (AMD EPYC).", "r²SCAN+rVV10 single point, 196 runs: from 5 s (16 atoms, 4×4×4 k-mesh) to 81 s (32 atoms, 100 k-points) on 16 vCPUs, summing to 64 min.", "phono3py and FourPhonon, phonon Boltzmann transport with three-phonon scattering and randomly sampled four-phonon processes, after a fit of force constants to given forces (4 atoms, 3,553 three-phonon q-points): 5.7 min on 16 vCPUs (AMD EPYC).", "Together these used 19 vCPU-hours."]}}